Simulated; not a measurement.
{"formula": "Y5CoGa2", "space_group": "Pbam", "property": "magnetic ground state among collinear orders", "method": {"name": "r²SCAN", "program": "dft", "known_error": "On metals of V to Ni other than oxides and halides in our tests, it told rightly whether a magnet has a net moment or is an antiferromagnet in 82 of 96, made strong magnets' net moments 14% too large on average, and gave moments to 13 of 22 that have no magnetic order. Its competing phases and elements may have used any of our builds. Put on one zero, their energies agreed within 0.13 meV per atom in nine of ten, but about one magnetic run in fifty ended in another state."}, "notes": ["The moments are spins alone, and a site's is that within a sphere whose radius is about 0.4 of its atom's shortest bond.", "A label such as Y1 counts that element's sites, in the structure's order.", "r²SCAN puts the magnetic metals Cr, Fe and Co too low in energy beside many of their compounds, so one that has been made can seem unstable, most of all where that element is among its competing phases.", "Plain r²SCAN's moments in the antiferromagnetic metals that we tested were about right where the measured ones are large, but 1 to 2 μB too high where those are about 2 μB or less. Plain r²SCAN also gives moments, small or large, to many metals that have no magnetic order."], "caution": "Some of these results are doubtful; see the notes after them.", "values": {"magnetic_order": "antiferromagnetic", "kind_of_order_is_decided_in_this_method": false, "net_moment_μB_per_formula_unit": 0.0, "site_moments_μB": {"Y1": [0.07, -0.07], "Y2": [0.1, -0.1], "Y3": [0.17, -0.17], "Co": [1.31, -1.31], "Ga": [0.07, -0.07]}, "list_of_orders": [{"order": "the ground state's order (spins opposed in none of the Co–Co pairs at 4.70 Å, none at 6.87 Å and half at 7.01 Å)", "energy_meV_per_magnetic_atom": -2.4}, {"order": "parallel spins on Co", "energy_meV_per_magnetic_atom": 0}, {"order": "spins opposed in none of the Co–Co pairs at 4.70 Å, none at 6.87 Å and all at 7.01 Å", "energy_meV_per_magnetic_atom": 1.0}, {"order": "spins opposed in none of the Co–Co pairs at 4.70 Å, all at 6.87 Å and half at 7.01 Å", "energy_meV_per_magnetic_atom": 10.2}, {"order": "spins opposed in all of the Co–Co pairs at 4.70 Å, none at 6.87 Å and none at 7.01 Å", "energy_meV_per_magnetic_atom": 65}]}, "structure": {"cell": {"a": 6.871, "b": 12.213, "c": 4.696}, "sites": [["Y", "2a", 0, 0, 0], ["Y", "4g", 0.1328, 0.2879, 0], ["Y", "4h", 0.1795, 0.586, 0.5], ["Co", "2c", 0, 0.5, 0], ["Ga", "4h", 0.1009, 0.8404, 0.5]], "relaxed_in": "r²SCAN", "starting_structure": "a guess, made by putting other elements into a known structure and scaling its cell"}, "ground_state": {"method": "r²SCAN", "program": "dft", "energy_above_hull_meV_per_atom": 49}, "notes_on_the_results": {"notes": ["By their coarse meshes of k-points, the list's energies can be several meV off.", "The magnetic order is undecided, since the lowest states are too close to rank with confidence. The values are for one of them. Spins are parallel out to 6.87 Å, and opposed in half of the Co–Co pairs at 7.01 Å and in none at 8.32 Å. The spins form (010) layers 6.1 Å apart, two up and two down.", "This is the lowest state found from 15 collinear starts. The list's distances and energies, per Co, are from rougher runs with fewer k-points, on the structure relaxed from parallel spins. With the full k-points, and relaxed only where that promised a gain, this state lies 0.8 meV per Co below the state whose large Co spins are parallel. Relaxing this order promised next to no gain, so its structure is the one to which the parallel start relaxed. The list leaves out further states, from +38 up."]}}